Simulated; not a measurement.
{"formula": "Ce3Pd20Ge6", "space_group": "Fm-3m", "property": "a calculation that gave no result", "of": {"calculation": "small strains"}, "method": {"name": "small strains, for the crystal as relaxed in r²SCAN", "program": "The DFT code for the ground state"}, "notes": ["The remaining notes are on the crystal's structure and ground state.", "r²SCAN leaves the 4f electron of trivalent Ce at the Fermi level, which can make an insulator a metal. A partly filled 4f shell has several states in r²SCAN, and a calculation can end in one that is up to 0.1 eV per atom above the lowest.", "r²SCAN can give a metal moments that are too large, or that the real one lacks, and can choose the wrong order."], "structure": {"cell": {"a": 12.491}, "sites": [["Ce", "4a", 0, 0, 0], ["Ce", "8c", 0.25, 0.25, 0.25], ["Pd", "32f", 0.383, 0.383, 0.383], ["Pd", "48h", 0, 0.1742, 0.1742], ["Ge", "24e", 0.2676, 0, 0]], "relaxed_in": "r²SCAN", "starting_structure": "a calculated one from the Materials Project"}, "ground_state": {"method": "r²SCAN", "program": "dft", "energy_above_hull_meV_per_atom": 0, "magnetic_order": "antiferromagnetic"}, "notes_on_the_results": {"notes": ["A strained cell's electrons did not reach self-consistency."]}, "run_times": {"this_calculation": ["r²SCAN relaxation in a fixed cell for the elastic constants, with its SCF unconverged, 4 runs (58 atoms, 100 k-points, spin-polarised): 39 min to 1.8 h each on 32 vCPUs (Intel Xeon), summing to 5.2 h."]}}